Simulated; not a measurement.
{"formula": "Nb2RhPt", "space_group": "I4/mmm", "property": "electric field gradients and quadrupole couplings", "method": {"name": "r²SCAN", "program": "dft", "known_error": "These runs use's own PAW data, which differ from the ground state's."}, "notes": ["The gradients are for atoms at rest. Vzz is the tensor's principal value of largest size. A coupling is the size of eQVzz/h, for the isotope's tabulated quadrupole moment Q (Stone, IAEA, INDC(NDS)-0833, 2021).", "Spin–orbit coupling is left out, which can move the gradients at and beside Pt. In our tests it moved some heavy elements' by next to nothing, and Bi's in Bi₂Se₃ by over half.", "We haven't compared a gradient at Pt with measurement, so the known error doesn't cover it."], "caution": "Some of these results are doubtful; see the notes after them.", "values": {"sites": {"Nb": {"Vzz_1e21_V_per_m2": -0.92, "asymmetry": 0.0, "isotope": "93Nb", "quadrupole_coupling_size_MHz": 7.1, "highest_NQR_line_MHz": 1.18}, "Rh": {"Vzz_1e21_V_per_m2": null}, "Pt": {"Vzz_1e21_V_per_m2": -2.6, "asymmetry": 0.0, "Vzz_axis": "along c"}}}, "structure": {"cell": {"a": 3.987, "c": 7.99}, "sites": [["Nb", "4d", 0, 0.5, 0.25], ["Rh", "2a", 0, 0, 0], ["Pt", "2b", 0, 0, 0.5]], "relaxed_in": "r²SCAN", "starting_structure": "a calculated one from the Alexandria database"}, "ground_state": {"method": "r²SCAN", "program": "dft", "energy_above_hull_meV_per_atom": 0, "magnetic_order": "none"}, "notes_on_the_results": {"notes": ["In 10²¹ V/m², Vzz comes out as −0.29 (asymmetry 0.00) at Rh. That isn't given as a value, since it changes much with the k-points.", "By Löwdin's projections in the DFT code, Pt's d orbitals hold 8.80 electrons, and dxy + dx²−y² − (dxz + dyz)/2 − dz² is +0.03, with z along the axis of Vzz. These counts move charge from anions to cations, so they compare only between sites with like neighbours, and to about 0.03 electron. A positive imbalance makes Vzz more positive, but uneven p orbitals, which aren't counted, often outweigh it.", "The gradient at Pt is what is left of large parts that cancel.", "At Nb, a coarser mesh of k-points may change the gradient by up to a quarter, or by 0.04 × 10²¹ V/m² where it is small."]}, "run_times": {"this_property": ["r²SCAN single point with electric field gradients (4 atoms, 16,000 k-points): 1.7 min on 4 vCPUs (Intel Xeon).", "r²SCAN single point with electric field gradients on a coarser k-mesh as a check (4 atoms, 6,615 k-points): 33 s on 4 vCPUs (Intel Xeon).", "r²SCAN single point (4 atoms, 3,456 k-points): 19 s on 4 vCPUs (AMD EPYC).", "Together these used 10 vCPU-minutes."]}}